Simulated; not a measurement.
{"formula": "Cs4Na3CeF12", "space_group": "Im-3m", "property": "electric field gradients and quadrupole couplings", "method": {"name": "r²SCAN", "program": "dft", "known_error": "In our tests on 74 crystals, none a known magnet or with a U, 83 quadrupole couplings lay typically 10% from the measured ones, but small ones can be far off, and in four salts with nearly degenerate d orbitals Fe's Mössbauer splittings were mostly 1.6 to 3 times too large."}, "notes": ["The gradients are for atoms at rest. Vzz is the tensor's principal value of largest size. A coupling is the size of eQVzz/h, for the isotope's tabulated quadrupole moment Q (Stone, IAEA, INDC(NDS)-0833, 2021). A site's number counts its element's sites in the structure's order.", "Spin–orbit coupling is left out, which can move the gradients at and beside Ce. In our tests it moved some heavy elements' by next to nothing, and Bi's in Bi₂Se₃ by over half.", "The remaining notes are on the crystal's structure and ground state.", "r²SCAN leaves the 4f electron of trivalent Ce at the Fermi level, which can make an insulator a metal. A partly filled 4f shell has several states in r²SCAN, and a calculation can end in one that is up to 0.1 eV per atom above the lowest.", "Without a U, r²SCAN can turn an insulating oxide or halide with moments into a metal.", "r²SCAN can give a metal moments that are too large, or that the real one lacks, and can choose the wrong order."], "caution": "Some of these results are doubtful; see the notes after them.", "values": {"sites": {"Cs": {"Vzz_1e21_V_per_m2": 9.48, "asymmetry": 0.57, "isotope": "133Cs", "quadrupole_coupling_size_MHz": 0.786, "highest_NQR_line_MHz": 0.163}, "Na": {"Vzz_1e21_V_per_m2": 1.49, "asymmetry": 0.21, "Vzz_axis": "along ⟨100⟩ (towards a neighbouring F)", "isotope": "23Na", "quadrupole_coupling_size_MHz": 3.76, "highest_NQR_line_MHz": 1.89}, "Ce": {"Vzz_1e21_V_per_m2": null}, "F1": {"Vzz_1e21_V_per_m2": 7.94, "asymmetry": 0.04}, "F2": {"Vzz_1e21_V_per_m2": 2.06, "asymmetry": 0.0}}}, "structure": {"cell": {"a": 9.071}, "sites": [["Cs", "8c", 0.25, 0.25, 0.25], ["Na", "6b", 0, 0.5, 0.5], ["Ce", "2a", 0, 0, 0], ["F", "12d", 0.25, 0, 0.5], ["F", "12e", 0.2373, 0, 0]], "relaxed_in": "r²SCAN", "starting_structure": "a calculated one from the Alexandria database"}, "ground_state": {"method": "r²SCAN", "program": "dft", "energy_above_hull_meV_per_atom": 61, "magnetic_order": "ferromagnetic", "kind_of_order_is_decided_in_this_method": false}, "notes_on_the_results": {"notes": ["In 10²¹ V/m², Vzz comes out as −1.24 (asymmetry 0.00) at Ce. That isn't given as a value, since the f shell may be partly filled, and this calculation can't be relied on for which of its orbitals are filled.", "At Cs, F1 and F2, a coarser mesh of k-points may change the gradient by up to a quarter, or by 0.04 × 10²¹ V/m² where it is small.", "The gradients are those of the magnetic state, whose order, uneven filling of the orbitals or slight distortion can give a site a gradient or an asymmetry that the structure's symmetry forbids. Where it makes a site's atoms differ, the largest is given. Vzz runs from +7.20 to +9.48 at Cs. An NQR line leaves out the hyperfine field of that order, which would split it.", "The remaining notes are on the crystal's structure and ground state.", "The magnetic order is undecided, since the lowest states are too close to rank with confidence.", "A distortion to a lower symmetry strains the crystal by up to 0.6% and shifts atoms by up to 0.06 Å, which is averaged out in the structure that is given.", "The ground state's Fermi level lies less than 0.1 eV below a gap of about 1.4 eV, with 1 hole between them for every 20 atoms."]}, "run_times": {"this_property": ["r²SCAN single point with electric field gradients, 2 runs (20 atoms, spin-polarised): 66 s (256 k-points) and 72 s (8×8×8 k-mesh) on 16 vCPUs (Intel Xeon)."]}}